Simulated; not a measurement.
{"formula": "Fe5SiB2", "space_group": "I4/mcm", "property": "magnetic moments under pressure", "method": {"name": "r²SCAN, from cells of slightly less and more volume with the shape and atoms relaxed, at 0 K", "program": "dft", "known_error": "In our tests of r²SCAN on three strongly magnetic metals, the net moment's fall with pressure was within 12% of the measured one in two of them, but three times too small in YFe₂, and in 29 crystals whose d ln m/d ln V was 1 or more, another meta-GGA found no magnetic order in half, and typically differed by a factor of two in the rest."}, "notes": ["The remaining notes are on the crystal's structure and ground state.", "r²SCAN can give a metal moments that are too large, or that the real one lacks, and can choose the wrong order."], "structure": {"cell": {"a": 5.549, "c": 10.262}, "sites": [["Fe", "4c", 0, 0, 0], ["Fe", "16l", 0.1683, 0.6683, 0.1381], ["Si", "4a", 0, 0, 0.25], ["B", "8h", 0.3825, 0.8825, 0]], "relaxed_in": "r²SCAN", "starting_structure": "a calculated one from the Materials Project"}, "values": {"log_moment_slope_with_log_volume": 0.88, "hydrostatic_bulk_modulus_GPa": 205}, "ground_state": {"method": "r²SCAN", "program": "dft", "energy_above_hull_meV_per_atom": 0, "magnetic_order": "ferromagnetic"}, "notes_on_the_results": {"notes": ["With 2% less and more volume (steps of 0.02 in ln V), and the shape and atoms relaxed, in the same magnetic order, the pressure changes by +4.31 and −3.88 GPa, which is a bulk modulus of 205 GPa. Each 1% of volume changes a by 0.31% and c by 0.38%.", "The integral of the spin density's size, which is 1.62 μB per atom, changes by −1.72% when squeezed and by +1.78% when stretched, so d ln m/d ln V is 0.88. The net moment changes by −0.175 and +0.184 μB per formula unit."]}, "run_times": {"this_property": ["r²SCAN relaxation in a fixed cell, 5 runs (16 atoms, 600 k-points, spin-polarised): from 25 s (1 step) to 73 s (3 steps) on 16 vCPUs (AMD EPYC), summing to 3.9 min."]}}